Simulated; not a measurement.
{"material": "amorphous Si₈₂Zr₁₈ oxynitride with 82% N", "family": "silicate glasses and oxynitrides", "design": {"base": "Si", "second": "Zr", "second_percent": 18, "third": null, "third_percent": 0, "fourth": null, "fourth_percent": 0, "nitrogen": 82}, "nominal_atomic_percent": {"N": 48.09, "O": 10.56, "Si": 33.91, "Zr": 7.44}, "method": "One cell of this glass, which learned potentials quenched from the melt and DFT then relaxed. One cell's values scatter about the glass's. Springs kept the hot anions from pairing. So fast a quench leaves more disorder than a real glass has, and the composition may really crystallise or unmix. VASP then calculated the cells in r²SCAN+rVV10 at one k-point, without spin. A cell counts as relaxed if no force is over 0.15 eV/Å. A learned potential proposes how the ions follow a strain or a field, and directions in which it slides are pinned. That can leave one cell's modulus a fifth too high. The moduli are Voigt's averages, an upper bound. Neighbours are counted within 1.32 times the cation's usual distance to its three nearest anions, and their means are over the cations. The mean bond length averages each kind of bond's median. The formation energy is from the elements' crystals and molecules, whose runs had their own cutoff and k-meshes, with no correction. The electrons' responses are plain r²SCAN's. The spectrum is of independent electrons on a finer mesh, with the empty bands raised by HSE06's shift. Tauc's line is fitted where α is 30,000 to 200,000 per cm, and no gap is given where it ends well below the cells' lowest transitions. The index is at 633 nm, from ε∞ in a finite field, with that spectrum's dispersion.", "check_against_measurements": {"summary": "Against measurements on dense films and bulk glasses of oxides and oxynitrides, this method's mean error, and its root-mean-square error in a change, were: density 1% low and 5% (45 cases); Young's modulus 18% low and 21% (29 cases); index 1% high and 3% (34 cases); dielectric constant κ 3% low and 37% (76 cases); Tauc gap 13% low and 23% (31 cases, and 1 with no value). Over amorphous materials of all sorts, they were 1% high and 2% for 50 bond lengths, and 1% high and 13% for 53 coordination numbers. No formation energy or thermal conductivity was compared.", "properties": {"density": {"bar": "met", "least_change_taken_as_resolved": "12%"}, "Young's modulus": {"bar": "missed, with an error in a change of 21% (23% among films), against a bar of 11% and 64% for predicting no change", "least_change_taken_as_resolved": "26%"}, "refractive index": {"bar": "missed, with an error in a change of 4.1% among films, against a bar of 3.5% and 19% for predicting no change", "least_change_taken_as_resolved": "7%"}, "dielectric constant κ": {"bar": "missed, with an error in a change of 37% (45% among films), against a bar of 15% and 90% for predicting no change", "least_change_taken_as_resolved": "45%"}, "Tauc gap": {"bar": "missed, with an error in a change of 23%, against a bar of 9% and 39% for predicting no change", "least_change_taken_as_resolved": "26%"}, "mean bond length": {"bar": "missed, with an error in a change of 2.7% among films, against a bar of 2% and 22% for predicting no change", "least_change_taken_as_resolved": "4%"}, "mean coordination number": {"bar": "missed, with an error in a change of 13% (15% among films), against a bar of 10% and 69% for predicting no change", "least_change_taken_as_resolved": "17%"}}}, "atoms_in_the_cell": {"N": 46, "O": 11, "Si": 33, "Zr": 7}, "density_g_per_cm3": 3.385, "youngs_modulus_gpa": 181.911, "mean_coordination": 4.175, "mean_bond_length_angstrom": 1.805, "formation_energy_ev_per_atom": -1.504, "static_dielectric_constant": 10.029, "refractive_index": 2.08, "tauc_gap_ev": 3.722, "bulk_modulus_gpa": 118.092, "shear_modulus_gpa": 73.159, "electronic_dielectric_constant": 4.162, "hse06_gap_between_levels_at_gamma_ev": 3.687, "failures": [], "structure_from_the_learned_potential": {"cubic_cell_side_angstrom": 10.555, "positions_angstrom": {"N": [[0.2, 1.477, 3.35], [5.746, 9.558, 10.107], [7.587, 0.773, 7.263], [1.619, 2.844, 9.664], [1.384, 4.156, 3.971], [0.209, 9.06, 2.264], [3.561, 0.865, 10.542], [9.439, 6.441, 8.002], [1.929, 0.459, 6.927], [3.016, 2.064, 3.962], [6.793, 0.195, 4.583], [5.735, 2.34, 8.939], [1.939, 5.598, 6.008], [8.028, 3.529, 7.593], [4.212, 10.275, 4.433], [7.185, 5.533, 3.443], [9.653, 2.623, 0.345], [5.392, 4.63, 8.39], [9.114, 3.716, 2.631], [8.555, 8.098, 3.923], [9.918, 9.55, 6.457], [4.526, 5.706, 2.14], [5.926, 7.937, 4.231], [10.479, 7.47, 0.037], [8.428, 2.367, 5.074], [1.406, 9.758, 4.575], [2.429, 0.104, 2.26], [5.199, 1.158, 2.231], [1.806, 8.205, 6.457], [4.061, 3.662, 0.218], [3.321, 2.818, 7.171], [6.749, 9.584, 2.119], [7.397, 6.6, 6.149], [6.671, 7.242, 1.504], [4.024, 8.591, 1.327], [7.921, 1.6, 2.356], [10.027, 1.031, 8.479], [9.929, 6.274, 2.426], [7.709, 1.454, 9.994], [9.501, 5.072, 5.123], [2.964, 7.263, 3.825], [1.785, 3.005, 1.531], [6.263, 7.041, 8.806], [2.201, 6.178, 1.393], [0.172, 3.401, 6.533], [6.799, 4.177, 0.737]], "O": [[4.04, 6.177, 10.093], [5.688, 2.261, 6.212], [8.412, 9.198, 8.494], [1.523, 6.447, 8.622], [0.206, 5.048, 10.543], [5.068, 5.391, 5.177], [3.832, 6.81, 7.536], [9.763, 10.311, 0.257], [0.344, 7.428, 4.499], [5.437, 9.397, 6.596], [1.701, 9.409, 10.522]], "Si": [[6.675, 0.552, 2.882], [9.389, 1.143, 10.052], [8.206, 3.001, 1.282], [7.443, 2.088, 8.414], [4.806, 6.24, 8.674], [0.67, 4.598, 5.427], [9.139, 2.179, 3.469], [0.207, 9.086, 0.531], [7.135, 8.157, 2.997], [7.132, 1.4, 5.731], [4.901, 3.09, 7.542], [8.929, 5.183, 3.43], [2.248, 6.761, 7.2], [5.764, 8.653, 0.994], [0.946, 10.443, 3.116], [9.087, 10.43, 7.634], [5.573, 9.469, 4.978], [3.543, 5.228, 0.769], [1.862, 8.122, 4.738], [3.447, 7.212, 2.207], [0.492, 6.24, 1.149], [2.849, 2.404, 0.22], [6.34, 6.345, 4.829], [1.568, 2.661, 3.219], [6.309, 5.606, 1.917], [0.589, 3.382, 0.318], [9.068, 3.539, 6.188], [0.019, 6.514, 9.186], [9.994, 7.829, 3.157], [3.8, 0.739, 3.132], [1.036, 9.778, 6.27], [2.969, 9.997, 0.791], [5.588, 3.788, 9.967]], "Zr": [[5.693, 0.913, 0.157], [9.295, 7.475, 6.005], [1.268, 2.188, 7.787], [7.536, 5.643, 7.906], [3.214, 5.223, 4.388], [3.488, 1.174, 5.818], [6.466, 8.983, 8.293]]}}, "structure_relaxed_by_dft": {"cubic_cell_side_angstrom": 10.539, "positions_angstrom": {"N": [[0.206, 1.475, 3.352], [5.723, 9.506, 10.064], [7.567, 0.753, 7.252], [1.621, 2.86, 9.641], [1.388, 4.165, 3.97], [0.231, 9.035, 2.257], [3.552, 0.862, 10.498], [9.448, 6.422, 7.97], [1.945, 0.481, 6.893], [3.024, 2.084, 3.954], [6.771, 0.188, 4.563], [5.707, 2.327, 8.916], [1.95, 5.582, 6.016], [7.999, 3.52, 7.572], [4.185, 10.266, 4.408], [7.173, 5.53, 3.454], [9.628, 2.637, 0.332], [5.391, 4.626, 8.372], [9.092, 3.706, 2.635], [8.538, 8.096, 3.913], [9.911, 9.536, 6.456], [4.507, 5.679, 2.163], [5.905, 7.926, 4.216], [10.447, 7.463, 0.034], [8.41, 2.353, 5.064], [1.397, 9.722, 4.562], [2.42, 0.128, 2.236], [5.188, 1.165, 2.205], [1.809, 8.195, 6.461], [4.05, 3.663, 0.213], [3.318, 2.839, 7.141], [6.725, 9.564, 2.097], [7.391, 6.663, 6.157], [6.647, 7.217, 1.498], [3.999, 8.574, 1.327], [7.908, 1.595, 2.353], [10.003, 1.033, 8.471], [9.903, 6.264, 2.423], [7.688, 1.464, 9.982], [9.474, 5.057, 5.13], [2.964, 7.221, 3.842], [1.779, 3.012, 1.525], [6.288, 7.019, 8.819], [2.192, 6.173, 1.377], [0.168, 3.387, 6.52], [6.787, 4.171, 0.739]], "O": [[4.078, 6.167, 10.1], [5.687, 2.263, 6.199], [8.405, 9.184, 8.514], [1.539, 6.425, 8.63], [0.191, 5.048, 10.526], [5.093, 5.371, 5.208], [3.845, 6.813, 7.541], [9.74, 10.306, 0.271], [0.342, 7.394, 4.492], [5.412, 9.392, 6.577], [1.686, 9.405, 10.482]], "Si": [[6.657, 0.55, 2.866], [9.369, 1.15, 10.044], [8.184, 3.0, 1.279], [7.415, 2.08, 8.395], [4.821, 6.236, 8.674], [0.666, 4.597, 5.427], [9.126, 2.166, 3.464], [0.2, 9.074, 0.526], [7.122, 8.146, 2.981], [7.12, 1.386, 5.713], [4.897, 3.106, 7.528], [8.914, 5.173, 3.433], [2.258, 6.754, 7.205], [5.736, 8.615, 0.977], [0.955, 10.425, 3.109], [9.076, 10.404, 7.631], [5.539, 9.459, 4.952], [3.534, 5.215, 0.777], [1.86, 8.088, 4.736], [3.43, 7.194, 2.223], [0.487, 6.241, 1.153], [2.843, 2.403, 0.215], [6.344, 6.356, 4.834], [1.564, 2.67, 3.214], [6.292, 5.586, 1.928], [0.583, 3.385, 0.31], [9.05, 3.524, 6.174], [0.028, 6.492, 9.18], [9.975, 7.821, 3.152], [3.791, 0.753, 3.114], [1.049, 9.77, 6.255], [2.96, 9.981, 0.774], [5.58, 3.779, 9.958]], "Zr": [[5.682, 0.866, 0.132], [9.308, 7.464, 6.002], [1.246, 2.175, 7.784], [7.539, 5.638, 7.895], [3.241, 5.166, 4.422], [3.514, 1.203, 5.812], [6.467, 8.947, 8.246]]}}, "run_times": ["melt and quench on the learned potential PET-MAD-S 1.6 (with VASP's single points, to correct its pressure), 6 runs (97 to 104 atoms): 6,626 to 8,564 s each on 4 vCPUs (AMD EPYC).", "r²SCAN+rVV10 relaxation in VASP, 6 runs (97 to 104 atoms): 256 to 514 s each on 16 vCPUs (AMD EPYC, Intel Xeon).", "r²SCAN response to a field in VASP, 4 runs (97 to 104 atoms): 953 to 1,947 s each on 16 vCPUs (AMD EPYC).", "r²SCAN+rVV10 force constants in VASP, 4 runs (97 to 104 atoms): 361 to 1,047 s each on 16 vCPUs (AMD EPYC, Intel Xeon).", "r²SCAN+rVV10 elastic constants in VASP, 6 runs (97 to 104 atoms): 474 to 1,023 s each on 16 vCPUs (AMD EPYC, Intel Xeon).", "HSE06 levels in VASP, 4 runs (97 to 104 atoms): 101 to 198 s each on 16 vCPUs (AMD EPYC, Intel Xeon).", "r²SCAN optical spectrum in VASP, 4 runs (97 to 104 atoms): 462 to 660 s each on 16 vCPUs (AMD EPYC, Intel Xeon)."]}